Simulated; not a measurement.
{"material": "SnMo6S8", "space_group": "R-3 (148)", "method": "Plane-wave PAW DFT in our DFT code, on a perfect, fully ordered crystal, which may really be disordered, or stable only at another pressure or temperature. The main method, r²SCAN, relaxed it at 0 K within its space group, and searched its primitive cell for a lower electronic or magnetic state. Its Fermi surface is in r²SCAN, PBEsol, LAK (the meta-GGA of Lebeda, Aschebrock and Kümmel), HSE06 and r²SCAN with spin–orbit coupling, all from that structure and any moments, with no further search. Spin–orbit coupling is left out unless it's named. The interpolated bands were cut into sheets at a row of energies, for a thermal mean at 295 K, and Chambers's formula was summed over the electrons' semiclassical orbits on them, without magnetic breakdown. Except in any section on phonons, the scattering isn't calculated. Every state is assumed to have either the same mean free path λ or the same relaxation time, whose size then cancels from the weak-field Hall coefficient.", "definitions": "The Hall tensor R is that of E = (R B) × J, and is negative for electrons. Its mean is a third of its trace. The Hall density is 1/|eR|, from that mean, and counts the carriers only for a single round pocket. ρλ is the resistivity times an equal path, and its mean is that of the mean conductivity. The Hall mobility is the size of the mean R over the mean resistivity, so in an anisotropic metal it mixes directions. It's left out where the anisotropy is extreme, or puts it above the mobility for every choice of axes. The ballistic conductance is per area of the named plane. x lies along a, y in the plane of a and b, and z at right angles to both.", "tests": "Our tests, as shares of a Hall tensor's largest component (or of 0.5e-10 m³/C, if that is more), for assumed scattering: in the main method, finer meshes and sheets moved about 4,000 metals' tensors at 0 K by a median 0.3%, about one in 100 by over 10%, and the worst by 56%. Our own sum over the triangles stands in for the orbits where the usual sheets failed, where ρλ differs over tenfold between directions, or where the tensors at 0 and 295 K lie very far apart. In PBEsol, VASP with BoltzTraP2 repeated 131 cells of up to 8 atoms within a median 2.5% for equal paths and 5% for equal times, though a tenth were over about 20% off, and the worst 73%. The finer settings moved the mean transverse magnetoresistance at 100 T nm by a median 0.3% of itself and up to 20%, where it's over 0.001%. HSE06's k-mesh is twice as coarse as the others', and neither it nor the phonons' meshes were tested.", "lab_check": "Our Hall coefficients missed their lab check, which was fixed beforehand for equal paths. In 15 nonmagnetic compounds at room temperature, two of them silicides and none an aluminide, the main method's differed from the measured ones by a median 59%, with one sign wrong, and 5 of 14 elements' signs were wrong too. For equal times the compounds' differed by 57%, with no sign wrong. With the phonons' own scattering they differed by 39%, with no sign wrong, in the 14 that gave a value. Most of the measurements are of films or were read off figures, and three doubtful ones were left out. Other studies of three of our worst misses, which we looked for only afterwards, differ from those used by up to tenfold and lie nearer to ours, so these figures may overstate our errors up to twofold.", "series": ["Crystals in R-3 with 6 Mo, 2+6 S and 1 X in the primitive cell: Hall coefficients"], "doubts": ["Some of these results are doubtful; see the notes after them."], "with_the_phonons'_scattering": "Its phonons weren't calculated, so its stability is unchecked too.", "Hall_coefficient_at_295_K_for_assumed_scattering_1e-10_m3_C": {"r²SCAN": {"equal_mean_free_paths": {"field along a": 0.058, "field along c": 3.29, "mean": 1.13}, "equal_relaxation_times": {"field along a": -4.82, "field along c": -1.13, "mean": -3.59}}, "PBEsol": {"equal_mean_free_paths": {"field along a": -0.909, "field along c": 1.63, "mean": -0.063}, "equal_relaxation_times": {"field along a": -5.99, "field along c": -1.99, "mean": -4.65}}, "LAK": {"equal_mean_free_paths": {"field along a": 2.29, "field along c": 3.38, "mean": 2.65}, "equal_relaxation_times": {"field along a": -2.31, "field along c": -1.77, "mean": -2.13}}, "HSE06": {"equal_mean_free_paths": {"field along a": 5.08, "field along c": 5.56, "mean": 5.24}, "equal_relaxation_times": {"field along a": -0.857, "field along c": -1.63, "mean": -1.11}}, "r²SCAN with spin–orbit coupling": {"equal_mean_free_paths": {"field along a": 0.663, "field along c": 1.04, "mean": 0.789}, "equal_relaxation_times": {"field along a": -5.59, "field along c": -5.74, "mean": -5.64}}}, "its_mean_for_equal_paths": {"sign": "The methods disagree on its sign.", "range_across_methods_1e-10_m3_C": 5.3, "as_percent_of_their_mean_size": 270.0, "equal_times_give_the_opposite_sign_in": ["r²SCAN", "LAK", "HSE06", "r²SCAN with spin–orbit coupling"]}, "by_band_in_r²SCAN_for_equal_paths": {"about": "The bands near the Fermi level, upwards in energy, but for those with next to no part. Two that a screw axis sticks together on a face of the zone count as one.", "bands": [{"percent_of_the_conductivity": 0.5, "part_of_the_mean_Hall_coefficient_1e-10_m3_C": 0.266}, {"percent_of_the_conductivity": 56.1, "part_of_the_mean_Hall_coefficient_1e-10_m3_C": 7.46}, {"percent_of_the_conductivity": 43.4, "part_of_the_mean_Hall_coefficient_1e-10_m3_C": -6.6}]}, "magnetoresistance": {"about": "The rise of the resistivity in a field, in % and to no finer than 0.001, for equal paths. It depends only on the field times the path. A mean is over fields and currents along x, y and z. These values have no lab check.", "transverse_mean": {"r²SCAN": {"100 T nm": 2.0, "1000 T nm": 52.0}, "PBEsol": {"100 T nm": 2.0, "1000 T nm": 51.0}, "LAK": {"100 T nm": 1.9, "1000 T nm": 53.0}, "HSE06": {"100 T nm": 1.9, "1000 T nm": 57.0}, "r²SCAN with spin–orbit coupling": {"100 T nm": 1.6, "1000 T nm": 50.0}}, "longitudinal_mean": {"r²SCAN": {"100 T nm": 1.2, "1000 T nm": 25.0}, "PBEsol": {"100 T nm": 1.3, "1000 T nm": 26.0}, "LAK": {"100 T nm": 1.1, "1000 T nm": 22.0}, "HSE06": {"100 T nm": 0.99, "1000 T nm": 20.0}, "r²SCAN with spin–orbit coupling": {"100 T nm": 0.91, "1000 T nm": 21.0}}, "in_r²SCAN_at_100_T_nm": {"field along x": {"current along x": 1.3, "current along y": 2.0, "current along z": 2.3}, "field along y": {"current along x": 2.0, "current along y": 1.3, "current along z": 2.3}, "field along z": {"current along x": 1.6, "current along y": 1.6, "current along z": 1.2}}}, "Fermi_surface": {"r²SCAN": {"rho_lambda_1e-16_ohm_m2": {"along a": 34.5, "along c": 25.6, "mean": 30.9}, "mean_speed_1e5_m_s": 1.79, "ballistic_conductance_1e15_S_m2": {"(0001)": 0.267, "(10-10)": 0.225, "(11-20)": 0.221, "(10-11)": 0.247}}, "PBEsol": {"rho_lambda_1e-16_ohm_m2": {"along a": 32.3, "along c": 25.7, "mean": 29.7}, "mean_speed_1e5_m_s": 1.8, "ballistic_conductance_1e15_S_m2": {"(0001)": 0.268, "(10-10)": 0.237, "(11-20)": 0.233, "(10-11)": 0.257}}, "LAK": {"rho_lambda_1e-16_ohm_m2": {"along a": 37.5, "along c": 25.8, "mean": 32.6}, "mean_speed_1e5_m_s": 1.71, "ballistic_conductance_1e15_S_m2": {"(0001)": 0.261, "(10-10)": 0.209, "(11-20)": 0.206, "(10-11)": 0.234}}, "HSE06": {"rho_lambda_1e-16_ohm_m2": {"along a": 40.0, "along c": 29.1, "mean": 35.6}, "mean_speed_1e5_m_s": 2.12, "ballistic_conductance_1e15_S_m2": {"(0001)": 0.234, "(10-10)": 0.196, "(11-20)": 0.193, "(10-11)": 0.213}}, "r²SCAN with spin–orbit coupling": {"rho_lambda_1e-16_ohm_m2": {"along a": 36.7, "along c": 27.9, "mean": 33.2}, "mean_speed_1e5_m_s": 1.71, "ballistic_conductance_1e15_S_m2": {"(0001)": 0.244, "(10-10)": 0.209, "(11-20)": 0.206, "(10-11)": 0.23}}}, "at_0_K": {"Hall_coefficient_1e-10_m3_C": {"r²SCAN": {"equal_mean_free_paths": {"field along a": 2.85, "field along c": 9.73, "mean": 5.14}, "equal_relaxation_times": {"field along a": -1.29, "field along c": 2.96, "mean": 0.125}}}, "largest_change_of_a_component_with_finer_meshes_and_sheets_in_r²SCAN": {"equal_mean_free_paths": {"1e-10_m3_C": 0.019, "percent_of_the_largest_component": 0.2}, "equal_relaxation_times": {"1e-10_m3_C": 0.01, "percent_of_the_largest_component": 0.3}}}, "copper_calculated_likewise": {"Hall_coefficient_at_295_K_1e-10_m3_C": {"with_the_phonons'_scattering": {"r²SCAN": -0.399, "PBEsol": -0.389, "RPBE": -0.477}, "equal_mean_free_paths": {"r²SCAN": -0.357, "PBEsol": -0.358, "LAK": -0.35, "HSE06": -0.375}, "equal_relaxation_times": {"r²SCAN": -0.452, "PBEsol": -0.453, "LAK": -0.444, "HSE06": -0.472}}, "transverse_magnetoresistance_at_100_T_nm_percent": {"r²SCAN": 0.027, "PBEsol": 0.027, "LAK": 0.027, "HSE06": 0.028}}, "structure_in_r²SCAN": {"conventional_cell": {"lengths_A": [9.2647, 9.2647, 11.416], "angles_deg": [90.0, 90.0, 120.0]}, "primitive_vectors_A": [[4.6323, 2.6745, 3.8053], [-4.6323, 2.6745, 3.8053], [0.0, -5.3489, 3.8053]], "fractional_sites": [["Sn", 0.0, 0.0, 0.0], ["Mo", 0.4169, 0.5608, 0.2304], ["Mo", 0.2304, 0.4169, 0.5608], ["Mo", 0.5608, 0.2304, 0.4169], ["Mo", 0.5831, 0.4392, 0.7696], ["Mo", 0.7696, 0.5831, 0.4392], ["Mo", 0.4392, 0.7696, 0.5831], ["S", 0.2416, 0.2416, 0.2416], ["S", 0.7584, 0.7584, 0.7584], ["S", 0.2602, 0.6204, 0.8742], ["S", 0.8742, 0.2602, 0.6204], ["S", 0.6204, 0.8742, 0.2602], ["S", 0.7398, 0.3796, 0.1258], ["S", 0.1258, 0.7398, 0.3796], ["S", 0.3796, 0.1258, 0.7398]]}, "notes_on_the_results": {"doubts": ["In HSE06 the program warned of a possible lower state, with a gap or unpaired spins, though true metals can get that warning too. None was searched for.", "The mean Hall coefficient's sign depends on the scattering: r²SCAN's for equal paths is the opposite of that for equal times, and so may be wrong.", "In r²SCAN its bands' parts of the mean Hall coefficient for equal paths nearly cancel, so unequal scattering could change even its sign."]}, "run_times": ["r²SCAN relaxation of the crystal, with a search for lower electronic states, in our DFT code (15 atoms): 317 s on 32 vCPUs (AMD EPYC 9755).", "r²SCAN Fermi sheets at 295 K, with their orbits in a magnetic field, in our DFT code (15 atoms): 204 s on 16 vCPUs (Intel Xeon).", "r²SCAN Fermi sheets at 0 K, with their orbits in a magnetic field, in our DFT code, 2 runs (15 atoms): 28 to 74 s each on 16 vCPUs (AMD EPYC).", "PBEsol Fermi sheets at 295 K, with their orbits in a magnetic field, in our DFT code (15 atoms): 146 s on 16 vCPUs (Intel Xeon).", "LAK Fermi sheets at 295 K, with their orbits in a magnetic field, in our DFT code (15 atoms): 177 s on 16 vCPUs (Intel Xeon).", "HSE06 Fermi sheets at 295 K, with their orbits in a magnetic field, in our DFT code (15 atoms): 130 s on 16 vCPUs (AMD EPYC).", "r²SCAN with spin–orbit coupling Fermi sheets at 295 K, with their orbits in a magnetic field, in our DFT code (15 atoms): 299 s on 16 vCPUs (Intel Xeon)."]}